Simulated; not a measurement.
{"subject": "A step of wet etching: the Si–H bond of Si(OSiH₃)(SiH₃)₂–H, attacked in water by peracetic acid with HF, as an oxidant, with 3 further water molecules", "context": "The cluster is a free molecule that stands for one site of silicon's native oxide, with no lattice to hold it. The etchant is met in mixtures of HF, H₂O₂ and acetic acid. Clusters and etchants are crossed systematically, so this needn't be a workable etch, and one step's rate isn't a film's etch rate.", "cluster_smiles": "[SiH3]O[Si:1]([SiH3])([SiH3])[H:2]", "etchant_smiles": "[OH:3][O:4]C(C)=O.F", "numbered_atoms": "1 is the centre, 2 leaves it, and 3 or an atom like it attacks, and parts from 4. Protons on N, O, S and halogens are free to move, so the names are of the starting forms.", "total_charge": 0, "method": {"search": "A learned potential (OrbMol-v2), with a correction for the solvent that we fitted to DFT, searched at random for the complexes, intermediates and saddles, with protons passing directly or by way of the other molecules. It kept only paths on which the named etchant breaks the named bond, though a water may bind the centre too, and which leave the cluster's other bonds whole. So an attack by another of the molecules, on another bond or on a capping group may be faster. Most of that search ran on a quicker network that we taught to copy the potential, which then refined the lowest. A further search sought only a 1,2-shift, in which the oxidant's O binds one end of the bond, and the other end moves on to it as the oxidant splits. All structures are closed shells, so no path by way of radicals, or of the solid's own electrons and holes, was searched.", "structures_and_vibrations": "B3LYP-D4 in PySCF, in a C-PCM continuum of water with SMD's radii (but at least 2 Å for metals), then converged the lowest candidates, followed each saddle downhill to both its ends by relaxations in short steps, and gave the vibrations, by differences of its forces. Its basis is def2-SVP on H to F, and def2-TZVP on heavier atoms without the main groups' f functions, with diffuse functions on N, chalcogens and halogens. Every structure, vibration and energy here is from DFT or beyond. ", "energies": "Final energies are single points by PySCF, in the def2-TZVPD basis with density fitting, in SMD's continuum of water at 25 °C, with SMD18's radii for Br and I and at least 2 Å for each metal. Elements past Kr have def2's scalar-relativistic core potentials, and there is no other relativity, no spin–orbit coupling and no counterpoise correction. The second continuum is C-PCM, with 1.2 times the van der Waals radii (1.32 Å for H, and at least 2.4 Å for metals) and no surface tensions. The values in a vacuum are on the same structures. There most ions with two or more negative charges don't bind their last electrons, which only the basis holds in. CCSD(T) is a composite estimate of its basis limit in a vacuum, with ωB97M-V's solvation energy added: Hartree–Fock in quadruple zeta, MP2's correlation extrapolated from triple and quadruple zeta (both by PySCF), and Psi4's DLPNO-CCSD(T) less its local MP2 in triple zeta, with its normal cut-offs, but for a tight one on pairs and looser ones on triples. The bases are jun-cc-pV(n+d)Z for H, B to F and Al to Cl, cc-pwCVnZ for the d block, and aug-cc-pwCVnZ less its highest diffuse shell for the heavier p block, with core potentials from Cu on. The d block's outer cores and the heavier p block's d shells are correlated, and other cores are frozen. On 14 small reactions of ours, the local approximation was 0.014 eV (0.6% of their mean size) from canonical CCSD(T) on average, and at most 0.04 eV (3%), and bound every complex a little too weakly.", "charges_and_bond_orders": "Charges, Wiberg's bond orders (both in intrinsic atomic orbitals) and frontier levels are ωB97M-V's in SMD. Atoms are numbered by their lines in that point's own structure, and angles are in degrees.", "free_energies": "A free energy adds to each method's energy the zero-point and thermal terms of a rigid rotor and harmonic oscillator, with Grimme's free-rotor entropy for soft modes, at 1 mol/L. Each state is the lowest arrangement that was found for it, with no symmetry number or entropy of conformers, so values are for one bond. Changes of conformer and of hydrogen bonds, the moves of protons away from an intermediate's centre or within the reactants' and products' complexes, and a metal's uptake of water are all taken to be fast.", "barriers_and_rates": "The barrier is the largest rise in free energy along the path, from the separate reactants, their complex, or any intermediate that is reached before that rise's top. B3LYP-D4, with estimated thermal terms, judges which minima off the path are so reached. But where such a minimum seemed deep enough to raise the barrier, and its way in lay within about 30 kJ/mol of that top, ωB97M-V at 25 °C settles it for all methods. Every method's barrier is along the path that is lowest by ωB97M-V, which needn't be its own lowest. Rates are Eyring's, with no tunnelling or recrossing. The continuum is that of pure water at 25 °C at every temperature, which is a rough stand-in for a hot or concentrated bath, and its own entropy is counted in the energy. Bringing molecules together costs a gas's entropy here, so a barrier from the separate reactants probably grows too fast with temperature, by roughly 15 kJ/mol in 100 K, and these rates give no reliable activation energy."}, "known_errors": "These calculations missed their check against measurements, in every method. On 31 measured rates of molecules in water, ωB97M-V's barriers are 13 kJ/mol (17%) off on average, which is over a hundredfold in rate. It orders 49 of 53 clearly different pairs of molecules' rates rightly, but its differences are about as far off as the measured ones are large. Against 19 etch rates of Si, Ge and their compounds, each taken as one site's barrier, it's 27 kJ/mol (30%) off, and orders only 16 of 21 clear pairs rightly, so it doesn't predict selectivities. Its 22 activation energies are 30 kJ/mol (51%) too low on average. No molecule tested an oxidation, fluoride's attack on Si, or any bond of Si or Ge but Si–O, and nothing tested HfO₂, ZrO₂, a low-k film or any III–V compound but AlN. For Si–Si and Si–H bonds, ωB97M-V's barriers are 4 kJ/mol (5%) off on average against five etch rates of silicon, in baths with no oxidant. In our oxidations by peroxides, ωB97M-V is on average 14 kJ/mol (about 12% of the barrier) above CCSD(T) at 100 highest saddles whose O–O is over 1.7 Å, by up to 49, but on average level with it at 292 shorter ones. So a barrier with a long O–O is probably too high, and its choice between two mechanisms with unlike O–O lengths is unreliable. The products' complex is the lowest oxidised form that was found, which may lie further steps beyond the last saddle. In our own tests, three new searches in place of the one, with an earlier and less thorough way of following them up, moved 102 barriers by 4 kJ/mol (6%) on average, 13 of them by over 10, and by at most 26. Converging and vibrating the structures again in a triple-zeta basis on every atom moved 21 smaller cases' barriers by 1.2 kJ/mol (1.4%) on average, and by at most 4. The forces leave out the grid's response. Adding it, on a finer grid, moved 34 structures' free energies by 0.3 kJ/mol on average (0.4% of a typical barrier), and by at most 3.", "separate_reactants": {"about": "The zero of every level is the cluster alone at 1 mol/L, and the etchant together with its waters at 1 mol/L, each in the continuum. That leaves out the coming together of C₂H₄O₃ and HF from a dilute bath, whose free energy is +7 kJ/mol by ωB97M-V at 1 mol/L, from three waters round each.", "cluster": {"centre": "Si3", "centre's_charge": 0.69, "centre's_neighbours": [{"atoms": "Si3–H9", "group": "H, which leaves", "length_ang": 1.487, "bond_order": 0.92, "charge": -0.14}, {"atoms": "Si3–O2", "group": "O(Si)", "length_ang": 1.66, "bond_order": 0.72, "charge": -1.01, "hydrogen_bonds_accepted": 0, "angle_from_the_leaving_atom": 107}, {"atoms": "Si3–Si4", "group": "SiH₃", "length_ang": 2.354, "bond_order": 0.96, "charge": 0.35, "angle_from_the_leaving_atom": 109}, {"atoms": "Si3–Si5", "group": "SiH₃", "length_ang": 2.353, "bond_order": 0.96, "charge": 0.36, "angle_from_the_leaving_atom": 110}], "highest_filled_eV": -9.36, "lowest_empty_eV": 0.817}, "etchant_with_its_waters": {"molecules": "C₂H₄O₃ + HF + 3 H₂O", "highest_filled_eV": -11.069}}, "mechanism": "oxidation in several steps", "lowest_path_found": [{"point": "the reactants' complex", "molecules": "Si₄H₁₀O + C₂H₄O₃ + HF + 3 H₂O", "free_energy_at_25_C_kJ_per_mol": {"ωB97M-V": 27.1, "PBE0-D3(BJ)": 28.4, "r²SCAN-D4": 28.7, "LC-ωPBE-D3(BJ)": 26.9, "ωB97M-V in C-PCM": 30.4}, "energy_without_thermal_terms_by_ωB97M-V_kJ_per_mol": -31.5, "centre": "Si3", "centre's_charge": 0.65, "centre's_neighbours": [{"atoms": "Si3–H6", "group": "H, which leaves", "length_ang": 1.492, "bond_order": 0.91, "charge": -0.15}, {"atoms": "Si3–O2", "group": "O(Si)", "length_ang": 1.68, "bond_order": 0.7, "charge": -0.99, "hydrogen_bonds_accepted": 1, "angle_from_the_leaving_atom": 106}, {"atoms": "Si3–Si4", "group": "SiH₃", "length_ang": 2.359, "bond_order": 0.96, "charge": 0.37, "angle_from_the_leaving_atom": 109}, {"atoms": "Si3–Si5", "group": "SiH₃", "length_ang": 2.355, "bond_order": 0.98, "charge": 0.39, "angle_from_the_leaving_atom": 109}]}, {"point": "saddle 1", "what": "Between the two ends of its descents, Si3–O7 forms, H29 moves from O7 to O15, H31 moves from F12 to O13 and H35 moves from O15 to F12.", "unstable_mode_per_cm": "72i", "that_mode_mostly_changes": ["Si3–O7", "O7–H29", "F12–H35", "F12–H31"], "free_energy_at_25_C_kJ_per_mol": {"ωB97M-V": 81.3, "PBE0-D3(BJ)": 76.3, "r²SCAN-D4": 68.3, "LC-ωPBE-D3(BJ)": 78.7, "ωB97M-V in C-PCM": 89.7}, "energy_without_thermal_terms_by_ωB97M-V_kJ_per_mol": 17.2, "centre": "Si3", "centre's_charge": 0.69, "centre's_neighbours": [{"atoms": "Si3–H6", "group": "H, which leaves", "length_ang": 1.538, "bond_order": 0.79, "charge": -0.24}, {"atoms": "Si3–O2", "group": "O(Si)", "length_ang": 1.716, "bond_order": 0.64, "charge": -0.97, "hydrogen_bonds_accepted": 1, "angle_from_the_leaving_atom": 94}, {"atoms": "Si3–Si4", "group": "SiH₃", "length_ang": 2.356, "bond_order": 0.95, "charge": 0.36, "angle_from_the_leaving_atom": 96}, {"atoms": "Si3–Si5", "group": "SiH₃", "length_ang": 2.343, "bond_order": 0.96, "charge": 0.37, "angle_from_the_leaving_atom": 95}, {"atoms": "Si3–O7", "group": "O(O)", "length_ang": 2.126, "bond_order": 0.24, "charge": -0.49, "hydrogen_bonds_accepted": 1, "angle_from_the_leaving_atom": 173}], "other_changing_bonds": [{"atoms": "O7–H29", "length_ang": 1.415, "bond_order": 0.26}, {"atoms": "F12–H31", "length_ang": 1.39, "bond_order": 0.22}, {"atoms": "F12–H35", "length_ang": 1.311, "bond_order": 0.27}, {"atoms": "O13–H31", "length_ang": 1.048, "bond_order": 0.61}, {"atoms": "O15–H29", "length_ang": 1.07, "bond_order": 0.58}, {"atoms": "O15–H35", "length_ang": 1.082, "bond_order": 0.56}]}, {"point": "intermediate 1", "what": "an adduct", "molecules": "Si₄C₂H₁₃O₄⁻ + HF + H₃O⁺ + 2 H₂O", "free_energy_at_25_C_kJ_per_mol": {"ωB97M-V": 74.2, "PBE0-D3(BJ)": 68.6, "r²SCAN-D4": 62.4, "LC-ωPBE-D3(BJ)": 72.6, "ωB97M-V in C-PCM": 82.8}, "energy_without_thermal_terms_by_ωB97M-V_kJ_per_mol": 8.9, "centre": "Si3", "centre's_charge": 0.73, "centre's_neighbours": [{"atoms": "Si3–H6", "group": "H, which leaves", "length_ang": 1.558, "bond_order": 0.74, "charge": -0.26}, {"atoms": "Si3–O2", "group": "O(Si)", "length_ang": 1.728, "bond_order": 0.61, "charge": -0.97, "hydrogen_bonds_accepted": 1, "angle_from_the_leaving_atom": 91}, {"atoms": "Si3–Si4", "group": "SiH₃", "length_ang": 2.348, "bond_order": 0.95, "charge": 0.34, "angle_from_the_leaving_atom": 90}, {"atoms": "Si3–Si5", "group": "SiH₃", "length_ang": 2.346, "bond_order": 0.95, "charge": 0.34, "angle_from_the_leaving_atom": 91}, {"atoms": "Si3–O7", "group": "O(O)", "length_ang": 1.968, "bond_order": 0.33, "charge": -0.51, "hydrogen_bonds_accepted": 1, "angle_from_the_leaving_atom": 172}]}, {"point": "saddle 2", "what": "Between the two ends of its descents, H6–O7 forms, Si3–H6 breaks, O7–O8 breaks, H29 moves from O15 to O11, H33 moves from O14 to F12 and H35 moves from F12 to O15.", "unstable_mode_per_cm": "471i", "that_mode_mostly_changes": ["H6–O7", "O7–O8"], "free_energy_at_25_C_kJ_per_mol": {"ωB97M-V": 109.5, "PBE0-D3(BJ)": 93.5, "r²SCAN-D4": 66.2, "LC-ωPBE-D3(BJ)": 119.6, "ωB97M-V in C-PCM": 120.3}, "energy_without_thermal_terms_by_ωB97M-V_kJ_per_mol": 50.3, "centre": "Si3", "centre's_charge": 0.78, "centre's_neighbours": [{"atoms": "Si3–H6", "group": "H, which leaves", "length_ang": 1.588, "bond_order": 0.62, "charge": -0.19}, {"atoms": "Si3–O2", "group": "O(Si)", "length_ang": 1.765, "bond_order": 0.52, "charge": -1.0, "hydrogen_bonds_accepted": 1, "angle_from_the_leaving_atom": 159}, {"atoms": "Si3–Si4", "group": "SiH₃", "length_ang": 2.358, "bond_order": 0.92, "charge": 0.32, "angle_from_the_leaving_atom": 90}, {"atoms": "Si3–Si5", "group": "SiH₃", "length_ang": 2.352, "bond_order": 0.94, "charge": 0.33, "angle_from_the_leaving_atom": 93}, {"atoms": "Si3–O7", "group": "O(O)", "length_ang": 1.761, "bond_order": 0.58, "charge": -0.51, "hydrogen_bonds_accepted": 1, "angle_from_the_leaving_atom": 67}], "other_changing_bonds": [{"atoms": "H6–O7", "length_ang": 1.849, "bond_order": 0.14}, {"atoms": "O7–O8", "length_ang": 1.605, "bond_order": 0.77}, {"atoms": "F12–H35", "length_ang": 1.126, "bond_order": 0.42}, {"atoms": "O15–H35", "length_ang": 1.223, "bond_order": 0.4}], "other_imaginary_modes_counted_as_real_per_cm": ["14i"]}, {"point": "the products' complex", "molecules": "Si₄H₁₀O₂ + C₂H₄O₂ + HF + 3 H₂O", "free_energy_at_25_C_kJ_per_mol": {"ωB97M-V": -423.3, "PBE0-D3(BJ)": -421.2, "r²SCAN-D4": -416.8, "LC-ωPBE-D3(BJ)": -429.1, "ωB97M-V in C-PCM": -417.9}, "energy_without_thermal_terms_by_ωB97M-V_kJ_per_mol": -491.9, "centre": "Si3", "centre's_charge": 1.05, "centre's_neighbours": [{"atoms": "Si3–H6", "group": "H(O), which leaves", "length_ang": 2.316, "bond_order": 0, "charge": 0.39}, {"atoms": "Si3–O2", "group": "O(Si)", "length_ang": 1.65, "bond_order": 0.72, "charge": -1.0, "hydrogen_bonds_accepted": 0}, {"atoms": "Si3–Si4", "group": "SiH₃", "length_ang": 2.353, "bond_order": 0.94, "charge": 0.34}, {"atoms": "Si3–Si5", "group": "SiH₃", "length_ang": 2.36, "bond_order": 0.93, "charge": 0.34}, {"atoms": "Si3–O7", "group": "OH", "length_ang": 1.66, "bond_order": 0.76, "charge": -0.88, "hydrogen_bonds_accepted": 1}]}], "barrier": {"at_25_C_kJ_per_mol": {"ωB97M-V": 109.5, "PBE0-D3(BJ)": 93.5, "r²SCAN-D4": 68.3, "LC-ωPBE-D3(BJ)": 119.6, "ωB97M-V in C-PCM": 120.3}, "range_over_the_methods_kJ_per_mol": 52.0, "that_range_as_percent_of_ωB97M-V's_barrier": 48, "by_ωB97M-V_it_runs": "from the separate reactants to saddle 2", "its_parts_by_ωB97M-V_kJ_per_mol": {"energy_in_a_vacuum": 49.7, "the_continuum": 0.6, "zero_point_energy": -1.1, "thermal_enthalpy": -3.3, "minus_T_times_entropy": 63.5}, "the_same_rise_by_the_structures'_B3LYP-D4_kJ_per_mol": 97.7}, "rates": [{"celsius": 25, "barrier_by_ωB97M-V_kJ_per_mol": 109.5, "log10_of_the_rate_per_second_with_1_mol_per_L_of_etchant_with_its_parts_together": {"ωB97M-V": -6.4, "PBE0-D3(BJ)": -3.6, "r²SCAN-D4": 0.8, "LC-ωPBE-D3(BJ)": -8.2, "ωB97M-V in C-PCM": -8.3}}, {"celsius": 80, "barrier_by_ωB97M-V_kJ_per_mol": 121.1, "log10_of_the_rate_per_second_with_1_mol_per_L_of_etchant_with_its_parts_together": {"ωB97M-V": -5.1, "PBE0-D3(BJ)": -2.7, "r²SCAN-D4": 1.0, "LC-ωPBE-D3(BJ)": -6.6, "ωB97M-V in C-PCM": -6.7}}], "another_path": {"mechanism": "oxidation in one step", "points": ["the reactants' complex", {"point": "saddle 3", "what": "Between the two ends of its descents, Si3–O7 forms, H6–O7 forms, Si3–H6 breaks, O7–O8 breaks, H25 moves from O7 to O15 and H35 moves from O15 to O8.", "unstable_mode_per_cm": "766i", "that_mode_mostly_changes": ["H6–O7", "Si3–H6"], "free_energy_at_25_C_kJ_per_mol": {"ωB97M-V": 151.7, "PBE0-D3(BJ)": 116.7, "r²SCAN-D4": 79.5, "LC-ωPBE-D3(BJ)": 167.9, "ωB97M-V in C-PCM": 160.1}, "energy_without_thermal_terms_by_ωB97M-V_kJ_per_mol": 104.8, "centre": "Si3", "centre's_charge": 0.73, "centre's_neighbours": [{"atoms": "Si3–H6", "group": "H, which leaves", "length_ang": 1.59, "bond_order": 0.61, "charge": -0.04}, {"atoms": "Si3–O2", "group": "O(Si)", "length_ang": 1.632, "bond_order": 0.76, "charge": -0.99, "hydrogen_bonds_accepted": 0, "angle_from_the_leaving_atom": 108}, {"atoms": "Si3–Si4", "group": "SiH₃", "length_ang": 2.357, "bond_order": 0.95, "charge": 0.38, "angle_from_the_leaving_atom": 104}, {"atoms": "Si3–Si5", "group": "SiH₃", "length_ang": 2.352, "bond_order": 0.95, "charge": 0.4, "angle_from_the_leaving_atom": 103}, {"atoms": "Si3–O7", "group": "OH(O)", "length_ang": 2.972, "bond_order": 0.09, "charge": -0.42, "hydrogen_bonds_accepted": 1, "angle_from_the_leaving_atom": 5}], "other_changing_bonds": [{"atoms": "H6–O7", "length_ang": 1.394, "bond_order": 0.28}, {"atoms": "O7–O8", "length_ang": 1.76, "bond_order": 0.61}, {"atoms": "O7–H25", "length_ang": 1.02, "bond_order": 0.67}]}, "the products' complex"], "barrier_at_25_C_kJ_per_mol": {"ωB97M-V": 151.7, "PBE0-D3(BJ)": 116.7, "r²SCAN-D4": 79.5, "LC-ωPBE-D3(BJ)": 167.9, "ωB97M-V in C-PCM": 160.1}}, "net_reaction": {"about": "That bond's reaction with the neutral reagent, between separate molecules in the continuum with no explicit water, each at 1 mol/L but for water, which is pure. The path's own products may differ from these, as by taking up water. Against eight measured equilibria, ωB97M-V's net reactions are 28 kJ/mol (109%) too favourable for the four in which HF replaces a borate's OH, and 6 (47%) off on average for the rest.", "smiles": "CC(=O)OO + [SiH3]O[SiH]([SiH3])[SiH3] >> CC(=O)O + O[Si]([SiH3])([SiH3])O[SiH3]", "free_energy_at_25_C_kJ_per_mol": {"ωB97M-V": -434.4, "PBE0-D3(BJ)": -424.4, "r²SCAN-D4": -420.6, "LC-ωPBE-D3(BJ)": -435.4, "CCSD(T)": -442.4, "ωB97M-V in C-PCM": -430.1}, "energy_without_thermal_terms_by_ωB97M-V_kJ_per_mol": -443.2}, "starts_in_the_search": 10429, "series": ["Si–H, with SiH₃ or OSiH₃ on the centre, in which what changes is the number of OSiH₃ groups on the centre", "Si(OSiH₃)(SiH₃)₂–H with each etchant"], "structures_ang": {"the separate cluster": ["Si -1.988 0.115 1.607", "O -0.361 0.259 1.408", "Si 0.910 0.146 0.347", "Si 0.977 -1.999 -0.621", "Si 0.717 1.803 -1.314", "H -2.421 -1.257 1.243", "H -2.692 1.095 0.742", "H -2.300 0.384 3.029", "H 2.152 0.371 1.133", "H 2.162 -2.101 -1.514", "H 1.068 -3.056 0.421", "H -0.248 -2.240 -1.430", "H 0.690 3.165 -0.717", "H -0.537 1.604 -2.089", "H 1.871 1.711 -2.247"], "the reactants' complex": ["Si -1.759 2.755 0.817", "O -0.948 2.001 -0.419", "Si -1.359 1.176 -1.823", "Si -2.919 -0.535 -1.373", "Si 0.573 0.326 -2.867", "H -1.987 2.187 -2.724", "O -0.054 -0.732 0.119", "O 0.127 -2.139 -0.037", "C 1.413 -2.524 0.096", "C 1.562 -3.981 -0.213", "O 2.314 -1.769 0.403", "F 1.047 0.738 3.586", "O 1.766 2.685 0.070", "O 2.466 0.668 1.684", "O -1.013 -0.625 2.529", "H -0.769 3.050 1.874", "H -2.822 1.864 1.338", "H -2.369 4.011 0.319", "H -2.390 -1.845 -1.833", "H -3.208 -0.620 0.081", "H -4.204 -0.289 -2.084", "H 0.666 -1.147 -2.716", "H 0.523 0.635 -4.323", "H 1.800 0.946 -2.303", "H 0.858 2.450 -0.210", "H 0.594 -4.498 -0.232", "H 2.231 -4.435 0.531", "H 2.037 -4.067 -1.204", "H -0.466 -0.675 1.046", "H 2.227 1.413 1.064", "H 1.684 0.710 2.732", "H 2.308 -0.168 1.184", "H 2.289 2.675 -0.747", "H -0.355 -0.082 3.021", "H -1.860 -0.161 2.615"], "saddle 1": ["Si -0.520 -0.696 3.625", "O -0.327 -0.243 2.032", "Si -1.499 -0.525 0.811", "Si -1.649 -2.672 -0.148", "Si -2.485 1.329 -0.228", "H -2.645 -0.728 1.817", "O 0.235 -0.170 -0.368", "O -0.099 -0.535 -1.709", "C 0.339 0.326 -2.637", "C -0.072 -0.111 -4.010", "O 0.980 1.332 -2.385", "F 3.576 0.176 1.410", "O 1.609 1.547 1.843", "O 1.086 2.967 -0.195", "O 2.315 -1.422 0.158", "H -1.541 0.141 4.297", "H 0.797 -0.492 4.270", "H -0.910 -2.123 3.702", "H -2.612 -2.665 -1.285", "H -0.359 -3.217 -0.648", "H -2.179 -3.639 0.855", "H -2.355 2.506 0.679", "H -1.939 1.728 -1.552", "H -3.943 1.071 -0.400", "H 0.860 0.876 1.872", "H -0.525 -1.110 -4.006", "H 0.811 -0.093 -4.665", "H -0.798 0.622 -4.395", "H 1.409 -0.906 -0.084", "H 1.046 2.342 -0.959", "H 2.487 1.000 1.674", "H 1.778 3.609 -0.418", "H 1.431 2.146 1.019", "H 2.761 -1.646 -0.677", "H 2.938 -0.727 0.705"], "intermediate 1": ["Si -2.344 2.807 0.214", "O -1.216 1.577 0.212", "Si -1.030 0.504 -1.130", "Si -2.551 -1.261 -1.419", "Si 0.774 0.775 -2.605", "H -1.923 1.423 -2.016", "O 0.064 -0.460 0.191", "O 0.474 -1.690 -0.413", "C 1.767 -1.985 -0.227", "C 2.120 -3.279 -0.894", "O 2.546 -1.286 0.398", "F 0.026 0.372 3.940", "O 0.582 2.003 2.039", "O 2.763 1.356 0.986", "O -0.986 -1.169 2.471", "H -2.301 3.376 1.582", "H -3.698 2.279 -0.065", "H -1.998 3.860 -0.768", "H -3.889 -0.825 -0.922", "H -2.709 -1.517 -2.881", "H -2.253 -2.564 -0.764", "H 0.299 0.556 -4.002", "H 1.240 2.191 -2.528", "H 1.974 -0.082 -2.401", "H -0.122 1.781 1.341", "H 1.235 -3.802 -1.274", "H 2.660 -3.911 -0.174", "H 2.802 -3.052 -1.729", "H -0.606 -0.927 1.565", "H 2.895 1.847 0.159", "H 0.414 1.406 2.831", "H 2.639 0.412 0.720", "H 1.508 1.748 1.613", "H -0.713 -2.084 2.650", "H -0.443 -0.380 3.300"], "saddle 2": ["Si 1.271 0.479 -1.977", "O -0.256 0.255 -1.379", "Si -1.265 1.249 -0.325", "Si -3.295 0.749 -1.416", "Si -0.554 3.447 -0.763", "H -2.071 1.685 0.971", "O -0.649 0.516 1.153", "O 0.660 -0.405 1.042", "C 1.649 0.030 1.795", "C 1.492 1.274 2.609", "O 2.693 -0.634 1.777", "F 1.185 -3.682 -0.743", "O -1.929 -2.021 1.337", "O -0.877 -2.283 -0.975", "O 3.091 -2.754 0.269", "H 1.201 1.015 -3.358", "H 1.967 -0.828 -1.998", "H 2.020 1.438 -1.128", "H -3.206 0.566 -2.894", "H -3.901 -0.501 -0.868", "H -4.276 1.843 -1.159", "H 0.382 3.943 0.285", "H 0.125 3.630 -2.078", "H -1.749 4.337 -0.747", "H -2.899 -1.982 1.303", "H 0.638 1.172 3.294", "H 1.276 2.123 1.945", "H 2.414 1.457 3.171", "H 2.880 -1.950 0.838", "H -0.608 -1.329 -1.182", "H -1.638 -1.101 1.520", "H -1.335 -2.256 -0.048", "H -0.028 -2.841 -0.884", "H 3.505 -3.409 0.855", "H 2.087 -3.231 -0.241"], "the products' complex": ["Si -1.760 -1.725 -1.208", "O -0.683 -0.480 -1.292", "Si -0.454 1.153 -1.263", "Si -2.231 2.203 -2.393", "Si 1.674 1.593 -2.184", "H 0.226 1.599 0.906", "O -0.552 1.711 0.298", "O 0.787 -2.104 1.078", "C 1.649 -1.792 0.257", "C 2.081 -2.686 -0.865", "O 2.280 -0.634 0.277", "F 0.696 0.438 4.293", "O -2.470 0.665 1.982", "O 1.559 1.284 1.932", "O -0.690 -1.007 3.053", "H -1.078 -2.958 -1.659", "H -2.910 -1.434 -2.101", "H -2.253 -1.895 0.177", "H -2.308 1.723 -3.799", "H -3.527 1.907 -1.723", "H -2.032 3.677 -2.410", "H 2.623 2.086 -1.152", "H 2.238 0.381 -2.831", "H 1.543 2.651 -3.224", "H -1.879 1.099 1.323", "H 3.172 -2.827 -0.827", "H 1.847 -2.193 -1.822", "H 1.569 -3.653 -0.809", "H -0.132 -1.350 2.308", "H 2.240 1.973 1.970", "H -3.159 0.230 1.458", "H 1.320 1.067 2.867", "H 1.975 -0.011 1.006", "H -1.400 -0.437 2.636", "H 0.037 -0.249 3.742"], "saddle 3": ["Si -1.949 -2.622 1.876", "O -1.804 -1.248 0.978", "Si -1.709 -0.320 -0.362", "Si -1.219 -1.564 -2.302", "Si -3.518 1.181 -0.462", "H -0.456 0.645 -0.201", "O 0.642 1.417 0.177", "O 2.030 2.410 0.608", "C 2.376 3.214 -0.371", "C 1.593 3.202 -1.654", "O 3.348 3.951 -0.179", "F 1.373 -1.943 2.586", "O 2.212 -0.496 -1.158", "O 1.797 -2.648 0.338", "O 0.425 0.591 2.653", "H -1.633 -2.297 3.283", "H -3.346 -3.108 1.775", "H -1.027 -3.658 1.358", "H -0.196 -2.594 -1.995", "H -0.716 -0.638 -3.348", "H -2.456 -2.231 -2.785", "H -3.573 1.973 0.794", "H -4.788 0.429 -0.629", "H -3.321 2.089 -1.620", "H 0.571 1.108 1.146", "H 1.627 2.198 -2.101", "H 2.016 3.937 -2.348", "H 0.537 3.433 -1.452", "H 1.543 -2.249 1.608", "H 3.142 -0.220 -1.152", "H 1.726 0.227 -0.703", "H 1.955 -1.849 -0.247", "H 1.022 -3.101 -0.032", "H 0.782 -0.325 2.681", "H 0.998 1.106 3.242"]}, "run_times": ["search by a learned potential (OrbMol-v2) plus a model of solvation, 2 runs (35 atoms): 380 to 1,036 s each on 32 vCPUs (AMD EPYC).", "convergence of saddles, with the descents to their ends, by B3LYP-D4 in C-PCM water, in PySCF, 4 runs (35 atoms): 1,514 to 1,996 s each on 16 vCPUs (AMD EPYC, Intel Xeon).", "relaxation of the lowest candidates by B3LYP-D4 in C-PCM water, in PySCF, 3 runs (35 atoms): 876 to 1,912 s each on 16 vCPUs (AMD EPYC, Intel Xeon).", "vibrations by B3LYP-D4 in C-PCM water, in PySCF, 6 runs (35 atoms): 1,051 to 1,797 s each on 32 vCPUs (AMD EPYC, Intel Xeon).", "def2-TZVPD single points in PySCF, in four functionals in SMD water, and in ωB97M-V also in C-PCM and a vacuum, 6 runs (35 atoms): 942 to 2,200 s each on 8 vCPUs (AMD EPYC, Intel Xeon).", "search by a learned potential (OrbMol-v2) plus a model of solvation, 4 runs (15 to 20 atoms): 137 to 1,059 s each on 16 vCPUs (AMD EPYC).", "relaxation of the lowest candidates by B3LYP-D4 in C-PCM water, in PySCF, 6 runs (8 to 20 atoms): 30 to 468 s each on 4 vCPUs (AMD EPYC).", "vibrations by B3LYP-D4 in C-PCM water, in PySCF, 4 runs (15 to 20 atoms): 168 to 301 s each on 16 vCPUs (AMD EPYC, Intel Xeon).", "def2-TZVPD single points in PySCF, in four functionals in SMD water, and in ωB97M-V also in C-PCM and a vacuum, 6 runs (8 to 20 atoms): 44 to 441 s each on 4 vCPUs (AMD EPYC).", "search by a learned potential (OrbMol-v2) plus a model of solvation, 2 runs (8 to 9 atoms): 22 to 279 s each on 4 vCPUs (AMD EPYC).", "vibrations by B3LYP-D4 in C-PCM water, in PySCF, 2 runs (8 to 9 atoms): 50 to 58 s each on 4 vCPUs (AMD EPYC)."]}